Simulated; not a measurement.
{"formula": "FeSiP3O11", "space_group": "R-3c", "property": "electronic permittivity and Born charges", "method": {"name": "HSE06 perturbation theory, with the ions held, on the structure from r²SCAN+U (U = 2.5 eV on Fe), in its magnetic order", "program": "dft", "known_error": "In our tests of HSE06 on 15 magnetic insulators, beside four in which it gave no value or didn't finish, the electronic permittivity was typically 6% from the measured one, and no crystal's mean error was much over 10%, except in two compounds of Eu, whose values were 20 and 51% too high."}, "notes": ["The indices and the reflectance, at normal incidence, hold well below the gap and above the vibrations, and the polarisability is by Clausius and Mossotti's relation. A single permittivity is a mean over directions, and the single index and the reflectance follow from the mean electronic permittivity. The principal indices are listed lowest first, and the birefringence is their spread.", "Tensors have x along a and y in the plane of a and b, and a Born tensor is that of the atom at its site's listed position, with a row for each direction of the field. An element's sites are numbered in the structure's order.", "The structure's stability wasn't tested in HSE06.", "The remaining notes are on the crystal's structure and ground state.", "In our tests on oxides, the gap in r²SCAN with a U missed measured ones by 0.5 eV on average, and was about as often too wide as too narrow.", "r²SCAN+U can choose the wrong magnetic order, or give one to a crystal that really has none."], "values": {"electronic_permittivity": 2.72, "refractive_index": 1.65, "principal_refractive_indices": [1.646, 1.646, 1.653], "birefringence": 0.008, "reflectance_below_the_gap": 0.06, "electronic_polarisability_Å3_per_formula_unit": 17.1, "electronic_permittivity_tensor": [[2.71, 0, 0], [0, 2.71, 0], [0, 0, 2.73]], "born_charges_e": [{"site": "Fe", "mean": 3.94, "tensor": [[3.99, -0.56, 0], [0.56, 3.99, 0], [0, 0, 3.84]]}, {"site": "Si", "mean": 3.56, "tensor": [[3.73, 0.33, 0], [-0.33, 3.73, 0], [0, 0, 3.24]]}, {"site": "P", "mean": 3.95, "tensor": [[4.0, 0.48, 0.01], [-0.52, 3.55, 0.75], [0.33, -0.17, 4.31]]}, {"site": "O1", "mean": -1.72, "tensor": [[-1.19, -0.05, 0], [0.05, -1.19, 0], [0, 0, -2.78]]}, {"site": "O2", "mean": -1.86, "tensor": [[-1.12, 0, 0], [0, -0.96, 0.17], [0, 0.05, -3.48]]}, {"site": "O3", "mean": -1.75, "tensor": [[-1.8, 0.91, -0.06], [1.0, -2.3, -0.07], [0.1, -0.19, -1.16]]}, {"site": "O4", "mean": -1.76, "tensor": [[-1.37, 0.68, 0.36], [0.77, -2.42, -0.63], [0.4, -0.81, -1.5]]}, {"site": "O5", "mean": -1.73, "tensor": [[-1.58, 0.39, 0.54], [0.56, -1.8, -0.9], [0.53, -0.64, -1.8]]}]}, "structure": {"cell": {"a": 8.326, "c": 39.23}, "sites": [["Fe", "12c", 0, 0, 0.158], ["Si", "12c", 0, 0, 0.0402], ["P", "36f", 0.0005, 0.2945, 0.2133], ["O", "6b", 0, 0, 0], ["O", "18e", 0.2101, 0, 0.25], ["O", "36f", 0.0434, 0.2016, 0.5534], ["O", "36f", 0.0771, 0.2199, 0.8719], ["O", "36f", 0.0898, 0.2256, 0.1887]], "relaxed_in": "r²SCAN+U (U = 2.5 eV on Fe)", "starting_structure": "a measured one from the Crystallography Open Database"}, "ground_state": {"method": "r²SCAN+U", "program": "dft", "energy_above_hull_meV_per_atom": 0, "magnetic_order": "antiferromagnetic"}, "run_times": {"this_property": ["HSE06 single point (64 atoms, 4 k-points, spin-polarised): 56 s on 16 vCPUs (AMD EPYC).", "HSE06 DFPT permittivity and Born charges with their ground state (64 atoms, 4 k-points, spin-polarised): 20 min on 32 vCPUs (AMD EPYC).", "Together these used 11 vCPU-hours."]}}